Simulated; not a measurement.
{"formula": "K2ZrI2Cl4", "space_group": "I4/mmm", "property": "electric field gradients and quadrupole couplings", "method": {"name": "r²SCAN+rVV10", "program": "dft", "known_error": "In our tests on 74 crystals, 83 quadrupole couplings of various elements lay typically 10% from the measured ones, and within 25% four times in five, though small ones can be far off."}, "notes": ["The gradients are for atoms at rest. Vzz is the tensor's principal value of largest size. A coupling is the size of eQVzz/h, for the isotope's tabulated quadrupole moment Q (Stone, IAEA, INDC(NDS)-0833, 2021).", "Spin–orbit coupling is left out, which can move the gradients at and beside I. In our tests it moved some heavy elements' by next to nothing, and Bi's in Bi₂Se₃ by over half.", "The remaining notes are on the crystal's structure and ground state.", "The gap of a halide in r²SCAN+rVV10 is typically 25 to 35% too narrow, by our tests.", "With spin–orbit coupling a gap in r²SCAN+rVV10 is usually too narrow, so it needn't be nearer the real one than the gap without."], "values": {"sites": {"K": {"Vzz_1e21_V_per_m2": 0.78, "asymmetry": 0.0, "isotope": "39K", "quadrupole_coupling_size_MHz": 1.14, "highest_NQR_line_MHz": 0.568}, "Zr": {"Vzz_1e21_V_per_m2": 9.86, "asymmetry": 0.0, "isotope": "91Zr", "quadrupole_coupling_size_MHz": 42.0, "highest_NQR_line_MHz": 12.6}, "I": {"Vzz_1e21_V_per_m2": 16.9, "asymmetry": 0.0, "isotope": "127I", "quadrupole_coupling_size_MHz": 281, "highest_NQR_line_MHz": 84.4}, "Cl": {"Vzz_1e21_V_per_m2": 3.43, "asymmetry": 0.57, "Vzz_axis": "at right angles to c (towards a neighbouring Zr)", "isotope": "35Cl", "quadrupole_coupling_size_MHz": 6.78, "highest_NQR_line_MHz": 3.57}}}, "structure": {"cell": {"a": 7.238, "c": 11.102}, "sites": [["K", "4d", 0, 0.5, 0.25], ["Zr", "2a", 0, 0, 0], ["I", "4e", 0, 0, 0.2606], ["Cl", "8h", 0.2394, 0.2394, 0]], "relaxed_in": "r²SCAN+rVV10", "starting_structure": "a calculated one from the Alexandria database"}, "ground_state": {"method": "r²SCAN+rVV10", "program": "dft", "energy_above_hull_meV_per_atom": 34, "magnetic_order": "none"}, "notes_on_the_results": {"notes": ["By Löwdin's projections, Cl's p orbital along the axis of Vzz holds 1.77 electrons, and the two across it 1.87 each on average. These counts move charge from anions to cations, so they compare only between sites with like neighbours, and to about 0.03 electron. In our tests an imbalance of under 0.2 electron followed the gradient poorly."]}, "run_times": {"this_property": ["r²SCAN+rVV10 single point with electric field gradients (9 atoms, 5×5×5 k-mesh): 19 s on 4 vCPUs (Intel Xeon).", "r²SCAN+rVV10 single point (9 atoms, 5×5×5 k-mesh): 30 s on 4 vCPUs (Intel Xeon).", "Together these used 3.3 vCPU-minutes."]}}